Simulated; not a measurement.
{"formula": "InGeO3", "space_group": "P-31m", "property": "electronic permittivity and Born charges", "method": {"name": "HSE06 perturbation theory, with the ions held, on the structure from r²SCAN", "program": "dft", "known_error": "In our tests of HSE06 on 19 crystals without moments, the electronic permittivity was typically 2% from the measured one, and at worst 35% too low."}, "notes": ["The indices and the reflectance, at normal incidence, hold well below the gap and above the vibrations, and the polarisability is by Clausius and Mossotti's relation. A single permittivity is a mean over directions, and the single index and the reflectance follow from the mean electronic permittivity. The principal indices are listed lowest first, and the birefringence is their spread.", "Tensors have x along a and y in the plane of a and b, and a Born tensor is that of the atom at its site's listed position, with a row for each direction of the field.", "The structure's stability wasn't tested in HSE06.", "The remaining notes are on the crystal's structure and ground state.", "The gap of an oxide of Zn, Cd, In or tetravalent Sn in r²SCAN is often half the real one."], "structure": {"cell": {"a": 5.316, "c": 5.959}, "sites": [["In", "2c", "1/3", "2/3", 0], ["Ge", "2e", 0, 0, 0.2967], ["O", "6k", 0.317, 0, 0.1973]], "relaxed_in": "r²SCAN", "starting_structure": "a calculated one from the Alexandria database"}, "values": {"electronic_permittivity": 3.62, "refractive_index": 1.9, "principal_refractive_indices": [1.879, 1.879, 1.948], "birefringence": 0.069, "reflectance_below_the_gap": 0.097, "electronic_polarisability_Å3_per_formula_unit": 8.11, "electronic_permittivity_tensor": [[3.53, 0, 0], [0, 3.53, 0], [0, 0, 3.79]], "born_charges_e": [{"site": "In", "mean": 3.39, "tensor": [[3.7, 0, 0], [0, 3.7, 0], [0, 0, 2.77]]}, {"site": "Ge", "mean": 2.95, "tensor": [[2.84, 0, 0], [0, 2.84, 0], [0, 0, 3.16]]}, {"site": "O", "mean": -2.11, "tensor": [[-2.68, 0, 0.86], [0, -1.68, 0], [1.03, 0, -1.98]]}]}, "ground_state": {"method": "r²SCAN", "program": "dft", "energy_above_hull_meV_per_atom": 82, "magnetic_order": "none"}, "run_times": {"this_property": ["HSE06 single point (10 atoms, 48 k-points): 8 s on 16 vCPUs (AMD EPYC).", "HSE06 DFPT permittivity and Born charges with their ground state (10 atoms, 48 k-points, 6×6×6 k-mesh for the field's response in a reduced basis, 800-point k-mesh for the sum of the electric susceptibility, 18-point k-mesh for the exact exchange in that response): 10 min on 16 vCPUs (AMD EPYC).", "Together these used 2.7 vCPU-hours."]}}